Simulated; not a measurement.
{"reaction": "[Mn(H₂O)₆]³⁺ + HPO₄²⁻ ⇌ [Mn(H₂PO₄)(OH)(H₂O)₄]⁺ + H₂O", "what": "Binding of HPO₄²⁻, to give Mn(III) with 1 × phosphate, at a net charge of +1", "ligand": {"name": "phosphate", "as_a_neutral_molecule": "H₃PO₄", "SMILES_without_its_movable_protons,_and_with_its_donors_numbered": "[O-:1]P([O-:2])([O-:3])=[O:4]"}, "about": "An equilibrium in water at 25 °C and infinite dilution, of the sort that decides what wet etches, cleans and polishes dissolve and keep in solution. A complex here has one central atom, and is given in its lowest form found, with whatever number of bound waters that has. Ions and ligands are crossed to fill series, so many of these species would really precipitate, polymerise or react further, or form too slowly to be seen, and none of that is considered.", "series": ["Binding of HPO₄²⁻, to give M(III) with 1 × phosphate, at a net charge of +1", "Binding of L, with a charge of −2, to give Mn(III) with 1 × L, at a net charge of +1", "Binding of HPO₄²⁻, to give Mn(III) with n × phosphate, at a net charge of +3 − 2n"], "method": {"solvent": "There are two models of the water, both inside a continuum. The fuller one gives each solute 12 explicit outer waters, beyond any that are bound to its centre. The other has no outer waters. The continuum has no hydrogen bonds, and hydrates small or highly charged ions too weakly, so without outer waters a reaction that neutralises charge is often too favourable by many powers of ten.", "structures": "The learned potential OrbMol-v2, with a cheap continuum and corrections from DFT, searched the number of bound waters, the donors, the protons' places, the shape and the conformation. The lowest forms were then relaxed in B3LYP-D4 by PySCF, in C-PCM water with SMD's radii, with def2-SVP on H to F, def2-TZVP on heavier atoms (less the main groups' f functions), and diffuse functions on N, chalcogens and halogens. They were ranked by their free energy in ωB97M-V, the main method, less 8 kJ/mol for each bound water, which is our estimate of its gain from outer waters. The lowest was given outer waters, as were any close second and any likely form with one or two more bound waters, which may last only among outer ones. The lowest of those was then taken, by that method and the potential's vibrations, or by DFT's own where those were in doubt. It's used in every method. The model with no outer waters uses the form from which that cluster was begun, which needn't be its own lowest. Except under its clusters, a species is described below as it is with no outer waters.", "outer_waters": "The learned potential searched about 250 arrangements of the outer waters on that form, and B3LYP-D4 relaxed the whole of the likeliest cluster in which the solute keeps its protons and ligands. Its vibrations are from one-sided differences of DFT's forces, less the potential's estimate of their anharmonic error. A solute X has the chemical potential of X(H₂O)₁₂, less that of (H₂O)₁₂ at a twelfth of the liquid's concentration. One minimum so stands for the liquid's many arrangements. Bound waters may come off as it relaxes, which leaves more than 12 outer ones, and those further ones are subtracted at water's own chemical potential. The solute's conformation isn't searched again among the waters, so it may keep an inner hydrogen bond that they would really open. A free ligand, or an ion with only water's ligands, usually has the mean of two or three independent searches. Any CCSD(T) value with outer waters is ωB97M-V's, plus what CCSD(T) changes in the reaction without them, in which each proton is for this counted as H₃O⁺ less H₂O. There is none if a species has another form among the waters.", "free_energies": "All methods share the terms for nuclear motion: a rigid rotor with B3LYP-D4's unscaled harmonic vibrations, from differences of its forces, with Grimme's free-rotor entropy for modes under about 100 cm⁻¹. Small imaginary wavenumbers, which waters' nearly free turns often give, count as real. The terms include the spin's multiplicity and the symmetry number, which for a complex and its clusters is that of its donors on the nearest ideal polyhedron, halved if it's chiral and its ligand isn't. A linear complex has the whole molecule's, if that is larger. Other forms, conformers and orbital degeneracy aren't counted. Solutes are at 1 mol/L, and water is the pure liquid.", "stand_ins": "So it searched again, with a closed-shell element standing in for the centre, for the forms of [Mn(H₂PO₄)(OH)(H₂O)₄]⁺. DFT relaxed both results with the real element, and the second was taken if it was clearly lower or a new form.", "energies": "Final energies are single points by PySCF, in the def2-TZVPD basis with density fitting, in SMD's continuum of water at 25 °C, with SMD18's radii for Br and I and at least 2 Å for each metal. Elements past Kr have def2's scalar-relativistic core potentials, and there is no other relativity, no spin–orbit coupling and no counterpoise correction. The second continuum is C-PCM, with 1.2 times the van der Waals radii (1.32 Å for H, and at least 2.4 Å for metals) and no surface tensions. The values in a vacuum are on the same structures. There most ions with two or more negative charges don't bind their last electrons, which only the basis holds in. Open shells are unrestricted. Several fillings of the centre's open shell were tried where its levels lie close.", "water": "With outer waters, a water molecule's chemical potential is the step from (H₂O)₁₂ to (H₂O)₁₃, by the means of about 16 searches of each. Without them, it's that of one molecule in the continuum, at 55.34 mol/L.", "properties": "Charges, spins and Wiberg's bond orders are of ωB97M-V's orbitals in SMD, in intrinsic atomic orbitals that are built on the free atoms' Hartree–Fock orbitals. The frontier levels are that calculation's too, where the lowest empty one is often a diffuse state, and the dipole is about the centre of mass.", "tests": "Of 464 species that were searched again with twice the starts, 13 came out over 14 kJ/mol lower with outer waters, which is 2.5 powers of ten in a constant, and 13 as much higher. The largest fall was 25 kJ/mol. Of 925 searches of outer waters on ions that had several, 1 ended over 25 kJ/mol above their middle one, or the lower of two. Such a stray is left out, but wouldn't be noticed in a complex with a ligand, which nearly always has only one. In 189 reactions with no outer waters, ωB97M-V/def2-QZVPPD was 2.9 kJ/mol from the main method on average (4.2% of their free energies' mean size). In 189 reactions with no outer waters, ωB97M-V by Psi4 was 0.9 kJ/mol from the main method on average (1.3% of their free energies' mean size).", "runs": "The runs below include those on rival forms, whose warnings needn't apply to the forms that are used."}, "results": [{"model": "with 12 outer waters", "equation": "[Mn(H₂O)₆]³⁺ + HPO₄²⁻ ⇌ [Mn(H₂PO₄)(OH)(H₂O)₄]⁺ + H₂O", "known_error": "Against 553 binding constants that were measured, or follow from measured constants, ωB97M-V's values with 12 outer waters were 2.5 powers of ten off on average (50% of their mean size), with a mean error of +1.8. The other methods' average misses were: PBE0-D3(BJ) 3.3, r²SCAN-D4 2.9, CCSD(T) 2.5 (on 131). Between like-charged cases that differ only in the ion or the ligand, the 2741 changes were off by 67% of their measured mean size, and 92% of the 1754 of a power of ten or more had the right sign. Within one oxidation state, the 2708 changes were off by 67% of their measured mean size, and 92% of the 1736 of a power of ten or more had the right sign. The check of ωB97M-V, whose marks were 2 powers of ten, 50% and 85%, was missed. For the 270 with a ligand that we class, like this one, as binding by one donor, the mean error was +0.3, with a standard deviation of 1.9. For the 22 with this case's charges, the mean error was +1.6, with a standard deviation of 1.7. For the 4 with this ion, the mean error was −0.1. For the 30 with this ligand, the mean error was −0.5, with a standard deviation of 2.0.", "scatter": "Independent searches of one solute's outer waters scatter by about 6 kJ/mol, which here is a standard deviation of about 1.3 in the value.", "log₁₀ K of binding": {"ωB97M-V": 10.0, "PBE0-D3(BJ)": 9.9, "r²SCAN-D4": 9.4}, "agreement": "The 3 methods agree in sign, and span 0.6, or 6% of ωB97M-V's value. They share the structures and the model of the water, whose errors aren't in that spread."}, {"model": "with no outer waters", "equation": "[Mn(H₂O)₆]³⁺ + HPO₄²⁻ ⇌ [Mn(H₂PO₄)(OH)(H₂O)₄]⁺ + H₂O", "known_error": "Against 553 binding constants that were measured, or follow from measured constants, ωB97M-V's values with no outer waters were 9.3 powers of ten off on average (185% of their mean size), with a mean error of +9.3. The other methods' average misses were: PBE0-D3(BJ) 10.0, r²SCAN-D4 10.1, LC-ωPBE-D3(BJ) 10.4, CCSD(T) 9.1 (on 188). Between like-charged cases that differ only in the ion or the ligand, the 2741 changes were off by 121% of their measured mean size, and 93% of the 1754 of a power of ten or more had the right sign. Within one oxidation state, the 2708 changes were off by 120% of their measured mean size, and 93% of the 1736 of a power of ten or more had the right sign. The check of ωB97M-V, whose marks were 2 powers of ten, 50% and 85%, was missed. For the 270 with a ligand that we class, like this one, as binding by one donor, the mean error was +6.9, with a standard deviation of 5.1. For the 22 with this case's charges, the mean error was +14.4, with a standard deviation of 6.3. For the 4 with this ion, the mean error was +18.1. For the 30 with this ligand, the mean error was +6.5, with a standard deviation of 3.8.", "log₁₀ K of binding": {"ωB97M-V": 34.0, "PBE0-D3(BJ)": 35.3, "r²SCAN-D4": 36.2, "LC-ωPBE-D3(BJ)": 34.3}, "agreement": "The 4 methods agree in sign, and span 2.2, or 6% of ωB97M-V's value. They share the structures and the model of the water, whose errors aren't in that spread.", "in_another_continuum": {"ωB97M-V in C-PCM": 53.7}}], "free_energy's_parts_kJ_per_mol": {"ωB97M-V energy in a vacuum": -2780.4, "ωB97M-V SMD solvation": 2572.2, "B3LYP-D4 nuclear motion, with spin and symmetry": 14.0, "total with no outer waters": -194.2, "ωB97M-V change to the model with outer waters": 137.2, "total with 12 outer waters": -56.9}, "species": [{"species": "[Mn(H₂O)₆]³⁺", "spin": "quintet", "spins_tried": ["quintet"], "ωB97M-V_⟨S²⟩": 6.028, "coordination_number": 6, "shape": "octahedral", "bonds_to_the_centre": [{"donor": "H₂O", "B3LYP-D4_lengths_Å": [1.959, 1.96, 1.96, 1.968, 2.158, 2.159], "ωB97M-V_bond_orders": [0.37, 0.37, 0.37, 0.36, 0.2, 0.19]}], "ωB97M-V_charges_e": {"Mn": 1.8, "H₂O, on average": 0.2}, "ωB97M-V_spin_on_the_centre": 3.86, "most_positive_proton": {"on": "O", "ωB97M-V_charge_e": 0.467, "B3LYP-D4_bond_length_Å": 0.977}, "ωB97M-V_levels_eV": {"highest filled": -11.719, "lowest empty": -2.936}, "ωB97M-V_dipole_D": 3.14, "ωB97M-V_SMD_solvation_energy_kJ_per_mol": -1987.3, "B3LYP-D4_zero_point_energy_kJ_per_mol": 394.2, "symmetry_number": 24, "searched": {"relaxations by the learned potential": 264, "constitutions ranked by DFT": 7, "forms that DFT began to relax": 6}, "its_clusters_with_outer_waters": [{"hydrogen_bonds_given_to_the_outer_waters": 12, "hydrogen_bonds_taken_from_them": 2, "ωB97M-V_charge_on_them_e": 1.04, "B3LYP-D4_bonds_to_the_centre_Å": {"H₂O": [1.926, 1.937, 1.943, 1.98, 2.192, 2.28]}, "ωB97M-V_chemical_potential_less_that_with_no_outer_waters_kJ_per_mol": -107.9}, {"hydrogen_bonds_given_to_the_outer_waters": 11, "hydrogen_bonds_taken_from_them": 2, "ωB97M-V_charge_on_them_e": 0.99, "B3LYP-D4_bonds_to_the_centre_Å": {"H₂O": [1.933, 1.938, 1.944, 1.977, 2.217, 2.255]}, "ωB97M-V_chemical_potential_less_that_with_no_outer_waters_kJ_per_mol": -108.4}, {"hydrogen_bonds_given_to_the_outer_waters": 12, "hydrogen_bonds_taken_from_them": 1, "ωB97M-V_charge_on_them_e": 1.03, "B3LYP-D4_bonds_to_the_centre_Å": {"H₂O": [1.927, 1.945, 1.957, 1.99, 2.166, 2.262]}, "ωB97M-V_chemical_potential_less_that_with_no_outer_waters_kJ_per_mol": -102.8}]}, {"species": "HPO₄²⁻", "spin": "singlet", "the_ligands'_movable_protons_are_on": {"phosphoryl O": 1}, "most_positive_proton": {"on": "O", "ωB97M-V_charge_e": 0.405, "B3LYP-D4_bond_length_Å": 0.97}, "ωB97M-V_most_negative_donor's_charge_e": -1.22, "ωB97M-V_levels_eV": {"highest filled": -8.876, "lowest empty": 1.12}, "ωB97M-V_dipole_D": 5.08, "ωB97M-V_SMD_solvation_energy_kJ_per_mol": -1017.7, "B3LYP-D4_zero_point_energy_kJ_per_mol": 65.9, "symmetry_number": 1, "searched": {"relaxations by the learned potential": 176, "constitutions ranked by DFT": 1, "forms that DFT began to relax": 3}, "its_clusters_with_outer_waters": [{"hydrogen_bonds_given_to_the_outer_waters": 1, "hydrogen_bonds_taken_from_them": 10, "ωB97M-V_charge_on_them_e": -0.66, "ωB97M-V_chemical_potential_less_that_with_no_outer_waters_kJ_per_mol": -61.8}, {"hydrogen_bonds_given_to_the_outer_waters": 1, "hydrogen_bonds_taken_from_them": 8, "ωB97M-V_charge_on_them_e": -0.56, "ωB97M-V_chemical_potential_less_that_with_no_outer_waters_kJ_per_mol": -60.8}, {"hydrogen_bonds_given_to_the_outer_waters": 1, "hydrogen_bonds_taken_from_them": 10, "ωB97M-V_charge_on_them_e": -0.68, "ωB97M-V_chemical_potential_less_that_with_no_outer_waters_kJ_per_mol": -68.3}]}, {"species": "[Mn(H₂PO₄)(OH)(H₂O)₄]⁺", "spin": "quintet", "spins_tried": ["quintet"], "ωB97M-V_⟨S²⟩": 6.041, "coordination_number": 6, "shape": "octahedral", "opposite_each_other": ["H₂O and H₂O", "H₂O and H₂O", "OH and phosphoryl O of H₂PO₄"], "bonds_to_the_centre": [{"donor": "phosphoryl O of H₂PO₄", "B3LYP-D4_lengths_Å": [1.923], "ωB97M-V_bond_orders": [0.38]}, {"donor": "OH", "B3LYP-D4_lengths_Å": [1.805], "ωB97M-V_bond_orders": [0.73]}, {"donor": "H₂O", "B3LYP-D4_lengths_Å": [2.065, 2.081, 2.174, 2.256], "ωB97M-V_bond_orders": [0.27, 0.24, 0.19, 0.15]}], "ωB97M-V_charges_e": {"Mn": 1.7, "H₂PO₄": -0.69, "H₂O, on average": 0.12, "OH": -0.48}, "ωB97M-V_spin_on_the_centre": 3.85, "the_ligands'_movable_protons_are_on": {"phosphoryl O": 2}, "most_positive_proton": {"on": "O", "ωB97M-V_charge_e": 0.445, "B3LYP-D4_bond_length_Å": 0.972}, "ωB97M-V_levels_eV": {"highest filled": -10.867, "lowest empty": -1.171}, "ωB97M-V_dipole_D": 15.07, "ωB97M-V_SMD_solvation_energy_kJ_per_mol": -401.9, "B3LYP-D4_zero_point_energy_kJ_per_mol": 396.9, "symmetry_number": 4, "searched": {"relaxations by the learned potential": 440, "constitutions ranked by DFT": 35, "forms that DFT began to relax": 18}, "other_forms": [{"form": "[Mn(HPO₄)(H₂O)₄]⁺", "spin": "quintet", "shape": "octahedral", "donors": {"phosphoryl O of HPO₄": 2, "H₂O": 4}, "the_ligands'_movable_protons_are_on": {"phosphoryl O": 1}, "free_energy_above_it_with_no_outer_waters_kJ_per_mol": {"ωB97M-V": 7.7, "PBE0-D3(BJ)": 6.7, "r²SCAN-D4": 8.3, "LC-ωPBE-D3(BJ)": 4.5}}], "B3LYP-D4_harmonic_wavenumbers_cm⁻¹": "33i 44 86 90 104 106 124 137 145 146 169 177 196 216 221 242 251 271 297 303 330 352 363 381 395 399 432 471 487 496 535 540 548 611 622 644 661 814 854 902 940 980 1012 1129 1175 1564 1567 1570 1582 3213 3494 3731 3734 3735 3744 3760 3782 3810 3811 3823", "B3LYP-D4_atoms_Å": "Mn 0.000 0.000 0.000; O 0.248 -1.462 1.225; P 0.980 -1.460 2.578; O 2.541 -1.423 2.271; O 0.779 -2.860 3.282; O 0.533 -0.380 3.503; O -2.053 -0.667 -0.259; O -0.312 1.322 -1.189; O -0.496 1.199 1.606; O 2.158 0.567 0.332; O 0.758 -1.237 -1.492; H -0.180 2.116 1.563; H -2.444 -0.493 -1.131; H 2.697 0.509 -0.475; H 0.499 1.774 -1.476; H 0.703 -2.191 -1.314; H 2.743 -0.738 1.592; H -2.215 -1.607 -0.076; H 2.299 1.464 0.679; H -0.162 0.803 2.460; H 0.400 -1.098 -2.385; H 1.072 -3.640 2.777", "its_clusters_with_outer_waters": [{"hydrogen_bonds_given_to_the_outer_waters": 9, "hydrogen_bonds_taken_from_them": 4, "ωB97M-V_charge_on_them_e": 0.49, "B3LYP-D4_bonds_to_the_centre_Å": {"phosphoryl O of H₂PO₄": [1.905], "OH": [1.833], "H₂O": [2.036, 2.055, 2.223, 2.246]}, "ωB97M-V_chemical_potential_less_that_with_no_outer_waters_kJ_per_mol": -41.8}], "the_first_cluster's_B3LYP-D4_atoms_Å": "Mn 0.000 0.000 0.000; O 0.109 -1.614 1.007; P 0.716 -1.893 2.393; O 2.252 -1.492 2.305; O 0.690 -3.440 2.638; O 0.012 -1.183 3.508; O -2.205 -0.359 -0.231; O -0.306 1.540 -0.945; O -0.113 1.049 1.763; O 2.199 0.209 0.251; O 0.340 -1.177 -1.626; H -0.730 1.830 1.708; H -2.502 -0.088 -1.125; H 2.717 -0.071 -0.557; H 0.477 2.043 -1.273; H -0.061 -2.081 -1.514; H 2.410 -0.826 1.572; H -2.473 -1.302 -0.084; H 2.474 1.150 0.434; H -0.306 0.519 2.566; H 0.101 -0.844 -2.531; H 0.912 -4.005 1.816; O -0.267 -0.158 -4.036; H -0.517 -0.766 -4.748; H -1.093 0.314 -3.760; O -1.762 3.000 1.050; H -1.442 2.684 0.178; H -2.562 2.461 1.236; O -2.734 -1.521 3.030; H -1.791 -1.372 3.269; H -3.058 -0.648 2.727; O -0.747 -3.595 -1.096; H -1.486 -3.395 -0.472; H -1.139 -4.107 -1.819; O 2.206 1.012 -3.824; H 1.318 0.619 -4.007; H 2.607 1.187 -4.689; O -2.772 -2.848 0.644; H -2.753 -2.466 1.563; H -3.661 -3.215 0.524; O -2.261 1.045 -2.677; H -2.825 1.796 -2.915; H -1.548 1.404 -2.079; O 1.798 2.992 -2.005; H 1.539 3.820 -2.435; H 2.014 2.357 -2.734; O -3.572 0.948 1.736; H -3.176 0.485 0.958; H -4.525 0.973 1.565; O 1.173 -4.766 0.473; H 1.012 -5.719 0.548; H 0.480 -4.426 -0.147; O 2.916 2.780 0.489; H 2.557 2.996 -0.404; H 2.358 3.271 1.113; O 3.602 -0.422 -1.935; H 3.557 -1.367 -2.145; H 3.128 0.030 -2.675"}], "run_times": ["a search by a learned potential (OrbMol-v2, with a cheap continuum), with single points by B3LYP-D4 in C-PCM water in PySCF, 3 runs (3 to 22 atoms): 18 to 271 s each on 8 vCPUs (AMD EPYC).", "relaxation of the likeliest forms by B3LYP-D4 in C-PCM water, in PySCF (22 atoms): 941 s on 8 vCPUs (AMD EPYC).", "a search by a learned potential (OrbMol-v2, with a cheap continuum), with single points and forces by B3LYP-D4 in C-PCM water in PySCF (22 atoms): 179 s on 8 vCPUs (Intel Xeon).", "relaxation of the likeliest forms by B3LYP-D4 in C-PCM water, in PySCF, 2 runs (3 to 6 atoms): 17 to 89 s each on 4 vCPUs (AMD EPYC, Intel Xeon).", "vibrations by B3LYP-D4 in C-PCM water, in PySCF, 2 runs (3 to 6 atoms): 5 to 32 s each on 4 vCPUs (AMD EPYC).", "def2-TZVPD single points in PySCF, in four functionals in SMD water, and in ωB97M-V also in C-PCM and a vacuum, 11 runs (3 to 22 atoms): 11 to 1,567 s each on 4 vCPUs (AMD EPYC, Intel Xeon).", "vibrations by B3LYP-D4 in C-PCM water, in PySCF, 3 runs (19 to 22 atoms): 348 to 775 s each on 16 vCPUs (AMD EPYC).", "a search of outer waters by a learned potential (OrbMol-v2, with a cheap continuum), 7 runs (42 to 58 atoms): 477 to 1,301 s each on 32 vCPUs (AMD EPYC, Intel Xeon).", "relaxation with outer waters by B3LYP-D4 in C-PCM water, in PySCF, 6 runs (42 to 55 atoms): 444 to 1,236 s each on 16 vCPUs (AMD EPYC).", "vibrations with outer waters by B3LYP-D4 in C-PCM water, in PySCF, 16 runs (42 to 58 atoms): 1,220 to 2,904 s each on 32 vCPUs (AMD EPYC, Intel Xeon).", "def2-TZVPD single points in PySCF, in three functionals in SMD water, 6 runs (42 to 55 atoms): 458 to 1,653 s each on 16 vCPUs (AMD EPYC).", "a search by a learned potential (OrbMol-v2, with a cheap continuum), with single points and forces by B3LYP-D4 in C-PCM water in PySCF (22 atoms): 473 s on 16 vCPUs (AMD EPYC).", "relaxation of the likeliest forms by B3LYP-D4 in C-PCM water, in PySCF, 2 runs (22 atoms): 984 to 1,131 s each on 16 vCPUs (Intel Xeon).", "a search by a learned potential (OrbMol-v2, with a cheap continuum and a closed-shell stand-in for the centre), with single points and forces by B3LYP-D4 in C-PCM water in PySCF (22 atoms): 531 s on 16 vCPUs (AMD EPYC).", "relaxation with outer waters by B3LYP-D4 in C-PCM water, in PySCF (58 atoms): 1,406 s on 32 vCPUs (AMD EPYC).", "def2-TZVPD single points in PySCF, in three functionals in SMD water (58 atoms): 1,364 s on 32 vCPUs (AMD EPYC)."]}